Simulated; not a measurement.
{"case": "La in place of W at the interface of WSi₂(110) on Si(001)", "method": "The results below are calculated by density functional theory, and not measured. Each follows the name of its functional. The learned potential PET-MAD relaxed 215 starting structures. From its lowest, undistorted sites and displacements of the best, r²SCAN in our DFT code (PAW, 500 eV, Gaussian smearing of 0.1 eV) relaxed 16 to 0.02 eV/Å on a shifted 3×2 k-mesh, and gave the listed sites' values on 6×4. The slab has a dipole correction. Its two ends are held, at the distance that PET-MAD's relaxation or else the clean cell gave, unless r²SCAN's stress across it was over 0.3 GPa and so reset that. HSE06, also in our DFT code, ran on the whole cell at r²SCAN's structures. Its value is its difference from r²SCAN on 3×2, added to r²SCAN's. Taking that on 2×1 instead moves the energies and shifts that are given by up to 0.04 eV. Band edges are the bulk crystal's in the same functional, placed in the cell by the potential at its atoms. For the lower density, only each region's lowest site, and any undistorted rival of a distorted one, were relaxed again by r²SCAN in a wider cell, with spin where they had it and values on 2×3. The meshes leave a change of under about 0.03 eV between the densities unresolved. A site has spin only where a moment is given. Nothing has spin–orbit coupling.", "check_against_measurements": "This method failed its check against measurements: r²SCAN missed 14 segregation and partition energies at silicides and germanides by 0.46 eV (root mean square), against 0.28 eV for guessing zero, though nearly all of those rest on one study each and about half weren't at equilibrium. Its shifts at the lowest site missed 22 measured changes in the effective barrier, mostly at unknown densities of dopant, by 0.26 eV, against 0.29 eV for guessing no change, and had the right sign for only 11 of the 15 that were 0.1 eV or more. No measurement tested the segregation energy from the semiconductor's interior, which site is lowest, the barriers themselves, or any value in HSE06 or at the lower density.", "numerical_checks": "In 24 cases at contacts, r²SCAN single points in VASP came within 0.08 eV of our DFT code's for one segregation energy each and any shift, and a finer k-mesh moved those by up to 0.04 eV. A longer search found no lower site for that energy but for a form of Se in Si that only a dense sheet can take. A slab thinner by a fifth moved four dopants' energies at one contact by up to 0.07 eV from the semiconductor's interior and 0.13 eV from the metal's.", "limits": "This is one ordered interface at 0 K, with one dopant atom in each cell. It has no steps, dislocations, vacancies, clusters or second phases, which can dominate a real sample, and nothing tests whether so much of the dopant would dissolve.", "interface": "Calculated figures here are r²SCAN's, unless another method is named. WSi₂ (C11b, space group I4/mmm, with a = 3.21 and c = 7.80 Å before straining) is laid with its (110) face on Si(001), and its [1 −1 1] direction along the semiconductor's [1 1 0]. The semiconductor has r²SCAN's own lattice, and the contact is strained to fit it, by +2.3% along that direction and −1.9% across it, with a shear strain of 0.3%. This orientation was picked because it fits a small cell, and needn't be the one in which a real film grows. The Si ends in a plane of 6 Si, with 2 bonds between those atoms. The next plane has 1 Si, and the one over it 10 Si and 5 W. At the interface, 1 Si lies off the contact's own sites, and is counted with it. The bonds from the semiconductor to the contact, up to 1.2 times the sum of the covalent radii, are 6 Si–W of 2.44 to 2.66 Å and 4 Si–Si of 2.41 to 2.55 Å. The slab has 29 Å of the semiconductor under 16 Å of the contact. The contact's far face is held on the strained crystal's sites, and is bare. Hydrogen closes every bond of the semiconductor's far face. The learned potential PET-MAD searched over where each crystal ends and how the two lie, with single atoms of W and Si added or removed, and r²SCAN relaxed 10 of its lowest structures. The lowest of those was taken. Short anneals with that potential then found no lower arrangement of the same atoms. The search may have missed a lower structure, and kept only abrupt ones, so any mixing or further reaction of the two crystals is left out. The structure wasn't compared with a measured one.", "definitions": "The segregation energy is that of the cell with La on the lowest site found at the interface, less that with it on the lowest found in one side's interior, both in place of W. It is negative where the dopant prefers the interface, which reaches from about 3.6 Å under the boundary to 3.3 Å over it. The boundary is the height at which Si, below, meets WSi₂. The energies in sites count from that lowest site at the interface. Every cell is neutral and has one dopant, so in an interior too the dopants form a sheet. Its carriers can pass to the other side, 1 to 2 nm away, so that reference isn't a bulk crystal's at a set Fermi level. The shift is the doped cell's barrier for electrons less the clean cell's, from the electrostatic potential at the deep atoms of each side, so that it includes any band bending in the first 1 to 2 nm. The barrier for holes changes by as much the other way. A barrier lies between the Fermi level and a band edge of bulk Si, and is negative where the Fermi level is in that band. La was also tried in place of Si or as an interstitial, with DFT only where the potential put that near the lowest. Sites that replace different atoms are compared at the chemical potentials that the crystals Si and WSi₂ set.", "warnings": ["Some of these results are doubtful; see the notes after them."], "dopant_density_in_1e14_per_cm2": 1.12, "segregation_energy_eV": {"from the interior of WSi₂": {"r2SCAN": -5.84, "HSE06": -5.76}}, "electron_barrier_shift_eV": {"r2SCAN": -0.19, "HSE06": -0.22}, "lowest_site_at_the_interface": {"relaxed_in": "r2SCAN", "place": "the interface", "sort": "in place of W", "height_over_the_boundary_A": 0.4, "neighbours": "14 Si at 2.94 to 3.60 Å", "replaces_atom": 154, "moved_off_that_site_A": 1.8, "largest_move_of_another_atom_A": 1.6}, "barriers_eV": {"r2SCAN": {"clean": {"for electrons": 0.59, "for holes": 0.19}, "doped": {"for electrons": 0.4, "for holes": 0.38}}, "HSE06": {"clean": {"for electrons": 0.83, "for holes": 0.32}, "doped": {"for electrons": 0.61, "for holes": 0.54}}}, "at_a_lower_density_in_r2SCAN": {"dopant_density_in_1e14_per_cm2": 0.56, "segregation_energy_eV": {"from the interior of WSi₂": -5.8}, "electron_barrier_shift_eV": -0.07, "neighbours_at_the_interface": "14 Si at 2.96 to 3.54 Å"}, "over_all_sorts_of_site_in_r2SCAN": {"lowest_sort": {"at the interface": "in place of Si", "inside WSi₂": "in place of W"}, "segregation_energy_eV": {"from the interior of WSi₂": -6.93}, "electron_barrier_shift_eV": -0.2}, "sites": [{"relaxed_in": "r2SCAN", "place": "the first atomic layer of WSi₂", "sort": "in place of Si", "height_over_the_boundary_A": -0.4, "neighbours": "12 Si at 2.87 to 3.77 Å and 2 W at 3.14 to 3.94 Å", "replaces_atom": 189, "moved_off_that_site_A": 1.0, "largest_move_of_another_atom_A": 1.0, "counts_as_the_interface": true, "energy_eV": {"r2SCAN": -1.0}, "electron_barrier_shift_eV": {"r2SCAN": -0.26}}, {"relaxed_in": "r2SCAN", "place": "the first atomic layer of Si", "sort": "in place of Si", "height_over_the_boundary_A": -0.4, "neighbours": "10 Si at 2.85 to 3.15 Å and 2 W at 3.48 to 3.51 Å", "replaces_atom": 137, "moved_off_that_site_A": 1.1, "largest_move_of_another_atom_A": 1.4, "counts_as_the_interface": true, "energy_eV": {"r2SCAN": -1.1, "HSE06": -1.01}, "electron_barrier_shift_eV": {"r2SCAN": -0.2, "HSE06": -0.24}}, {"relaxed_in": "r2SCAN", "place": "the interface", "sort": "in place of W", "height_over_the_boundary_A": 0.4, "neighbours": "14 Si at 2.94 to 3.60 Å", "replaces_atom": 154, "moved_off_that_site_A": 1.8, "largest_move_of_another_atom_A": 1.6, "counts_as_the_interface": true, "energy_eV": {"r2SCAN": 0.0, "HSE06": 0.0}, "electron_barrier_shift_eV": {"r2SCAN": -0.19, "HSE06": -0.22}}, {"relaxed_in": "r2SCAN", "place": "the second atomic layer of WSi₂", "sort": "in place of W", "height_over_the_boundary_A": 1.1, "neighbours": "13 Si at 2.85 to 3.85 Å and 2 W at 3.96 to 4.00 Å", "replaces_atom": 172, "moved_off_that_site_A": 1.1, "largest_move_of_another_atom_A": 0.8, "counts_as_the_interface": true, "energy_eV": {"r2SCAN": 0.47}, "electron_barrier_shift_eV": {"r2SCAN": -0.13}}, {"relaxed_in": "r2SCAN", "place": "the interior of WSi₂", "sort": "in place of W", "height_over_the_boundary_A": 8.8, "neighbours": "10 Si at 2.69 to 2.82 Å and 4 W at 3.19 to 3.29 Å", "replaces_atom": 204, "counts_as_the_interface": false, "energy_eV": {"r2SCAN": 5.84, "HSE06": 5.76}}, {"relaxed_in": "r2SCAN", "place": "the interior of WSi₂", "sort": "in place of Si", "height_over_the_boundary_A": 8.9, "neighbours": "9 W at 2.56 to 4.11 Å and 9 Si at 2.63 to 3.27 Å", "replaces_atom": 203, "counts_as_the_interface": false, "energy_eV": {"r2SCAN": 5.9}}], "change_in_an_electrons_potential_energy": {"about": "In r²SCAN, with the dopant on that lowest site: the median over the other atoms in slices of 4 Å, against the deep atoms of Si.", "height_over_the_boundary_A": [-29, -26, -22, -18, -14, -10, -6, -2, 2, 6, 10, 15], "eV": [0.0, 0.0, 0.0, 0.0, 0.0, 0.0, -0.01, -0.01, 0.16, 0.11, 0.18, 0.21]}, "structures": {"about": "Cartesian positions in Å, both relaxed in r²SCAN. The doped one has the lowest site at the interface, and began from PET-MAD's relaxed structure. Atoms count from 1.", "cell": [[-7.6993, 0.0, 0.0], [-3.8496, -11.5489, 0.0], [0.0, 0.0, 58.7165]], "boundary_z": 36.51, "held_atoms": [1, 2, 9, 10, 17, 18, 25, 26, 33, 34, 41, 42, 49, 50, 51, 52, 53, 54, 55, 56, 57, 58, 59, 60, 196, 198, 199, 200, 201, 202, 208, 210, 211, 212, 213, 214, 220, 222, 223, 224, 225, 226, 232, 234, 235, 236, 237, 238, 244, 246, 247, 248, 249, 250], "clean": ["Si -3.859 -9.932 7.873", "Si -5.785 -1.885 9.159", "Si -9.632 -11.513 10.518", "Si -3.857 -3.852 11.878", "Si -3.856 -1.927 13.238", "Si -1.930 -5.773 14.601", "Si -1.929 -3.848 15.961", "Si -7.703 -7.699 17.323", "Si -3.859 -6.082 7.873", "Si -9.634 -9.584 9.159", "Si -9.632 -7.663 10.518", "Si -3.857 -0.002 11.878", "Si -7.705 -9.626 13.239", "Si -1.930 -1.924 14.600", "Si -1.929 0.001 15.960", "Si -7.703 -3.848 17.323", "Si -7.709 -9.932 7.874", "Si -1.935 -1.885 9.159", "Si -5.782 -11.513 10.518", "Si -7.707 -3.852 11.878", "Si -7.705 -1.927 13.238", "Si -5.780 -5.773 14.601", "Si -5.778 -3.848 15.961", "Si -3.853 -7.699 17.323", "Si -7.709 -6.082 7.873", "Si -5.784 -9.584 9.159", "Si -5.782 -7.664 10.518", "Si -0.007 -0.002 11.878", "Si -3.856 -9.626 13.239", "Si -5.780 -1.924 14.599", "Si -5.779 0.001 15.960", "Si -3.853 -3.848 17.323", "Si -7.709 -2.233 7.873", "Si -5.784 -5.735 9.158", "Si -5.783 -3.814 10.518", "Si -3.857 -7.701 11.878", "Si -3.856 -5.776 13.239", "Si -9.630 -9.623 14.600", "Si -9.628 -7.698 15.961", "Si -3.853 0.001 17.321", "Si -3.860 -2.232 7.873", "Si -1.935 -5.735 9.158", "Si -1.933 -3.814 10.518", "Si -7.707 -7.701 11.878", "Si -7.705 -5.776 13.239", "Si -5.780 -9.623 14.600", "Si -5.778 -7.698 15.961", "Si -0.004 0.000 17.322", "H -3.859 -11.405 7.671", "H -3.859 -9.365 6.501", "H -3.859 -5.514 6.500", "H -3.860 -7.555 7.669", "H -7.709 -9.366 6.501", "H -7.709 -11.405 7.672", "H -7.709 -7.556 7.669", "H -7.709 -5.515 6.500", "H -7.709 -3.706 7.670", "H -7.709 -1.666 6.500", "H -3.860 -1.665 6.500", "H -3.859 -3.705 7.670", "Si -7.701 -5.773 18.683", "Si -5.776 -9.625 20.045", "Si -5.774 -7.700 21.403", "Si -3.850 -11.547 22.775", "Si -3.846 -9.618 24.134", "Si -5.771 -1.928 25.496", "Si -9.614 -11.547 26.852", "Si -3.850 -3.865 28.211", "Si -7.701 -1.923 18.684", "Si -5.776 -5.773 20.045", "Si -5.775 -3.847 21.405", "Si -3.849 -7.701 22.763", "Si -3.850 -5.778 24.123", "Si -9.616 -9.620 25.493", "Si -9.612 -7.689 26.847", "Si -7.691 -11.539 28.219", "Si -3.852 -5.773 18.683", "Si -9.626 -9.625 20.045", "Si -9.624 -7.700 21.402", "Si -3.848 0.000 22.772", "Si -7.694 -9.620 24.129", "Si -1.924 -1.926 25.498", "Si -5.771 -11.540 26.851", "Si -7.697 -3.874 28.206", "Si -3.852 -1.922 18.684", "Si -1.926 -5.773 20.045", "Si -1.926 -3.848 21.406", "Si -7.699 -7.699 22.763", "Si -7.699 -5.773 24.119", "Si -5.772 -9.613 25.496", "Si -5.778 -7.687 26.862", "Si -3.843 -11.544 28.205", "Si -7.701 -9.625 18.683", "Si -1.927 -1.923 20.046", "Si -1.924 0.001 21.410", "Si -7.699 -3.845 22.766", "Si -7.698 -1.924 24.135", "Si -5.777 -5.778 25.481", "Si -5.772 -3.863 26.847", "Si -3.836 -7.678 28.200", "Si -3.852 -9.625 18.683", "Si -5.776 -1.921 20.046", "Si -9.624 -11.547 21.411", "Si -3.850 -3.849 22.768", "Si -3.847 -1.927 24.133", "Si -1.922 -5.775 25.478", "Si -1.925 -3.862 26.849", "Si -7.703 -7.688 28.235", "Si -3.843 -1.934 29.552", "Si -1.915 -5.759 30.998", "Si -1.865 -3.809 32.357", "Si -7.686 -7.743 33.698", "Si -7.615 -5.819 35.029", "Si -5.830 -9.978 36.377", "Si -7.712 -9.616 29.594", "Si -1.910 -1.951 30.899", "Si -1.946 -0.008 32.196", "Si -7.570 -3.871 33.666", "Si -7.629 -1.985 35.102", "Si -7.695 -1.941 29.536", "Si -5.743 -5.791 30.966", "Si -5.698 -3.829 32.271", "Si -3.848 -7.702 33.745", "Si -3.809 -5.706 35.059", "Si -9.666 -10.299 36.232", "Si -3.846 -9.600 29.543", "Si -5.777 -1.930 30.890", "Si -5.871 -0.021 32.250", "Si -3.818 -3.772 33.709", "Si -3.863 -1.732 34.974", "Si -9.541 -5.638 36.378", "Si -3.825 -5.777 29.597", "Si -9.660 -9.606 30.946", "Si -9.631 -7.699 32.352", "Si -7.743 -11.502 33.479", "Si -7.717 -9.713 34.992", "Si -2.394 -0.835 36.584", "Si -7.690 -5.770 29.617", "Si -5.753 -9.601 30.909", "Si -5.754 -7.723 32.338", "Si -0.096 -0.054 33.645", "Si -3.905 -9.700 35.030", "Si -5.749 -1.143 36.285", "Si -4.733 -11.378 38.535", "W -2.192 -2.159 38.755", "Si -6.703 -10.239 40.854", "Si -3.483 -9.100 38.624", "W -4.146 -0.997 40.884", "Si -8.623 -9.089 43.136", "Si -5.411 -7.937 40.877", "W -9.902 -11.409 43.165", "Si -7.344 -6.800 43.137", "Si -4.757 -2.187 38.504", "W -6.052 -4.476 38.666", "Si -6.702 -0.994 40.865", "Si -7.362 -11.358 38.553", "W -7.973 -3.323 40.913", "Si -4.770 -11.390 43.148", "Si -9.256 -10.248 40.815", "W -2.205 -2.167 43.164", "Si -3.492 -9.110 43.139", "Si -4.733 -6.825 38.533", "W -6.044 -9.110 38.731", "Si -6.699 -5.640 40.864", "Si -3.510 -4.477 38.669", "W -7.990 -7.931 40.917", "Si -8.619 -4.470 43.154", "Si -5.409 -3.320 40.867", "W -9.910 -6.786 43.174", "Si -7.334 -2.177 43.144", "Si -8.592 -4.513 38.668", "W -9.892 -6.735 38.684", "Si -2.860 -3.321 40.901", "Si -7.336 -2.198 38.634", "W -4.142 -5.634 40.918", "Si -4.769 -2.151 43.139", "Si -1.560 -0.989 40.881", "W -6.057 -4.475 43.172", "Si -7.344 -11.418 43.130", "Si -8.620 -9.021 38.434", "W -9.916 -11.390 38.593", "Si -2.854 -7.940 40.876", "Si -7.331 -6.887 38.595", "W -4.119 -10.256 40.919", "Si -4.773 -6.778 43.153", "Si -9.274 -5.647 40.875", "W -6.057 -9.100 43.171", "Si -3.493 -4.490 43.149", "Si -1.346 -3.157 36.653", "Si -5.716 -5.312 36.401", "Si -2.846 -7.933 45.414", "W -4.130 -10.253 45.430", "Si -4.769 -6.777 47.685", "Si -9.265 -5.645 45.417", "W -6.054 -9.098 47.687", "Si -6.692 -5.619 49.948", "Si -3.489 -4.489 47.685", "W -7.977 -7.943 49.948", "Si -8.617 -4.464 52.216", "Si -5.412 -3.338 49.948", "W -9.902 -6.788 52.216", "Si -7.337 -2.183 52.217", "Si -6.697 -10.242 45.411", "W -4.129 -1.014 45.426", "Si -8.618 -9.087 47.683", "Si -5.417 -7.956 45.415", "W -9.903 -11.408 47.685", "Si -2.842 -7.928 49.948", "Si -7.339 -6.800 47.684", "W -4.127 -10.253 49.948", "Si -4.767 -6.774 52.216", "Si -9.262 -5.647 49.948", "W -6.052 -9.098 52.216", "Si -3.488 -4.493 52.217", "Si -2.845 -3.311 45.418", "W -4.131 -5.633 45.433", "Si -4.768 -2.155 47.685", "Si -1.564 -1.023 45.417", "W -6.053 -4.477 47.687", "Si -6.692 -0.999 49.948", "Si -7.339 -11.420 47.685", "W -7.977 -3.323 49.948", "Si -4.767 -11.393 52.216", "Si -9.262 -10.267 49.948", "W -2.203 -2.168 52.216", "Si -3.488 -9.112 52.217", "Si -6.694 -1.000 45.411", "W -7.981 -3.321 45.428", "Si -4.769 -11.395 47.685", "Si -9.264 -10.264 45.411", "W -2.204 -2.167 47.687", "Si -6.692 -10.238 49.948", "Si -3.489 -9.110 47.686", "W -4.127 -1.014 49.948", "Si -8.617 -9.083 52.216", "Si -5.412 -7.957 49.948", "W -9.902 -11.408 52.216", "Si -7.337 -6.802 52.217", "Si -6.695 -5.622 45.413", "W -7.981 -7.943 45.430", "Si -8.618 -4.466 47.685", "Si -5.414 -3.333 45.413", "W -9.903 -6.788 47.688", "Si -2.842 -3.309 49.948", "Si -7.338 -2.179 47.685", "W -4.127 -5.633 49.948", "Si -4.767 -2.154 52.216", "Si -1.563 -1.028 49.948", "W -6.052 -4.478 52.216", "Si -7.337 -11.422 52.217"], "doped": ["Si -3.859 -9.932 7.859", "Si -5.785 -1.885 9.145", "Si -9.642 -11.519 10.505", "Si -3.870 -3.879 11.864", "Si -3.876 -1.960 13.225", "Si -1.953 -5.822 14.588", "Si -1.960 -3.903 15.950", "Si -7.737 -7.771 17.311", "Si -3.859 -6.082 7.859", "Si -9.634 -9.584 9.145", "Si -9.642 -7.669 10.505", "Si -3.870 -0.029 11.865", "Si -7.726 -9.659 13.225", "Si -1.953 -1.974 14.587", "Si -1.960 -0.054 15.947", "Si -7.736 -3.920 17.312", "Si -7.709 -9.932 7.860", "Si -1.935 -1.885 9.145", "Si -5.792 -11.519 10.505", "Si -7.719 -3.879 11.864", "Si -7.726 -1.960 13.225", "Si -5.803 -5.823 14.588", "Si -5.809 -3.903 15.950", "Si -3.887 -7.771 17.310", "Si -7.709 -6.082 7.859", "Si -5.784 -9.584 9.145", "Si -5.792 -7.669 10.505", "Si -0.020 -0.029 11.865", "Si -3.876 -9.658 13.225", "Si -5.803 -1.974 14.587", "Si -5.810 -0.054 15.947", "Si -3.887 -3.920 17.312", "Si -7.709 -2.233 7.859", "Si -5.784 -5.735 9.144", "Si -5.793 -3.820 10.504", "Si -3.870 -7.728 11.865", "Si -3.876 -5.809 13.226", "Si -9.653 -9.672 14.587", "Si -9.659 -7.754 15.949", "Si -3.887 -0.071 17.309", "Si -3.860 -2.232 7.859", "Si -1.935 -5.735 9.144", "Si -1.943 -3.820 10.504", "Si -7.719 -7.728 11.865", "Si -7.726 -5.809 13.226", "Si -5.803 -9.672 14.587", "Si -5.810 -7.754 15.949", "Si -0.037 -0.071 17.309", "H -3.859 -11.405 7.657", "H -3.859 -9.365 6.487", "H -3.859 -5.514 6.486", "H -3.860 -7.555 7.655", "H -7.709 -9.365 6.487", "H -7.709 -11.405 7.658", "H -7.709 -7.555 7.655", "H -7.709 -5.515 6.486", "H -7.709 -3.706 7.656", "H -7.709 -1.666 6.486", "H -3.860 -1.665 6.486", "H -3.859 -3.705 7.656", "Si -7.743 -5.852 18.672", "Si -5.820 -9.720 20.033", "Si -5.826 -7.803 21.395", "Si -3.904 -11.661 22.765", "Si -3.908 -9.744 24.133", "Si -5.838 -2.067 25.481", "Si -9.689 -11.705 26.853", "Si -3.925 -4.024 28.192", "Si -7.743 -2.000 18.673", "Si -5.820 -5.870 20.034", "Si -5.827 -3.947 21.391", "Si -3.903 -7.821 22.757", "Si -3.913 -5.899 24.108", "Si -9.681 -9.764 25.497", "Si -9.688 -7.827 26.839", "Si -7.761 -11.726 28.215", "Si -3.893 -5.852 18.672", "Si -9.670 -9.720 20.033", "Si -9.676 -7.802 21.394", "Si -3.903 -0.114 22.764", "Si -7.757 -9.744 24.129", "Si -1.989 -2.067 25.480", "Si -5.843 -11.698 26.842", "Si -7.775 -4.030 28.189", "Si -3.893 -1.999 18.673", "Si -1.971 -5.869 20.034", "Si -1.978 -3.948 21.392", "Si -7.754 -7.820 22.755", "Si -7.761 -5.895 24.106", "Si -5.837 -9.754 25.498", "Si -5.849 -7.822 26.854", "Si -3.924 -11.719 28.206", "Si -7.743 -9.702 18.671", "Si -1.971 -2.016 20.035", "Si -1.976 -0.098 21.400", "Si -7.754 -3.963 22.751", "Si -7.761 -2.048 24.119", "Si -5.841 -5.914 25.467", "Si -5.847 -4.005 26.832", "Si -3.913 -7.827 28.199", "Si -3.893 -9.702 18.671", "Si -5.820 -2.015 20.035", "Si -9.676 -11.646 21.401", "Si -3.905 -3.965 22.753", "Si -3.911 -2.049 24.119", "Si -1.989 -5.913 25.463", "Si -1.999 -4.005 26.832", "Si -7.779 -7.836 28.221", "Si -3.914 -2.128 29.567", "Si -2.002 -5.916 30.998", "Si -1.952 -4.029 32.461", "Si -7.816 -7.928 33.640", "Si -7.820 -6.140 35.158", "Si -5.959 -10.185 36.266", "Si -7.792 -9.786 29.549", "Si -1.987 -2.171 30.937", "Si -2.038 -0.195 32.168", "Si -7.624 -4.091 33.801", "Si -7.791 -2.084 35.160", "Si -7.782 -2.125 29.547", "Si -5.838 -5.949 30.960", "Si -5.797 -4.020 32.323", "Si -3.951 -7.925 33.650", "Si -3.998 -6.060 35.072", "Si -9.783 -10.355 36.198", "Si -3.937 -9.767 29.523", "Si -5.860 -2.136 30.895", "Si -5.942 -0.204 32.201", "Si -3.945 -4.020 33.799", "Si -3.953 -1.895 35.015", "Si -9.804 -5.822 36.424", "Si -3.913 -5.922 29.595", "Si -9.734 -9.793 30.892", "Si -9.733 -7.889 32.280", "Si -7.838 -11.713 33.454", "Si -7.848 -9.888 34.916", "Si -2.278 -1.068 36.459", "Si -7.778 -5.920 29.609", "Si -5.856 -9.782 30.879", "Si -5.873 -7.898 32.292", "Si -0.165 -0.241 33.568", "Si -4.018 -9.900 34.946", "Si -5.859 -1.144 36.282", "Si -4.707 -11.357 38.581", "W -2.196 -2.092 38.748", "Si -6.675 -10.211 40.836", "Si -3.439 -9.056 38.602", "W -4.136 -0.965 40.874", "Si -8.610 -9.062 43.147", "Si -5.382 -7.917 40.830", "W -9.894 -11.380 43.161", "Si -7.324 -6.774 43.121", "Si -4.751 -2.007 38.611", "La -5.871 -4.203 36.942", "Si -6.691 -0.966 40.888", "Si -7.312 -11.367 38.497", "W -7.972 -3.294 40.932", "Si -4.760 -11.367 43.150", "Si -9.228 -10.224 40.850", "W -2.191 -2.148 43.154", "Si -3.485 -9.091 43.153", "Si -4.597 -6.765 38.576", "W -6.004 -9.072 38.565", "Si -6.657 -5.565 40.831", "Si -3.379 -4.513 38.577", "W -7.913 -7.919 40.881", "Si -8.609 -4.445 43.165", "Si -5.435 -3.332 40.793", "W -9.903 -6.769 43.160", "Si -7.318 -2.153 43.162", "Si -8.493 -4.533 38.773", "W -9.841 -6.771 38.795", "Si -2.866 -3.310 40.870", "Si -7.352 -2.087 38.679", "W -4.140 -5.601 40.896", "Si -4.761 -2.140 43.111", "Si -1.546 -0.966 40.887", "W -6.048 -4.454 43.171", "Si -7.331 -11.399 43.141", "Si -8.607 -9.030 38.531", "W -9.882 -11.328 38.604", "Si -2.834 -7.938 40.904", "Si -7.412 -6.873 38.541", "W -4.111 -10.218 40.902", "Si -4.770 -6.755 43.138", "Si -9.248 -5.616 40.929", "W -6.047 -9.082 43.158", "Si -3.492 -4.461 43.150", "Si -1.378 -3.455 36.757", "Si -5.907 -7.134 36.668", "Si -2.843 -7.917 45.420", "W -4.122 -10.238 45.427", "Si -4.766 -6.768 47.685", "Si -9.258 -5.629 45.421", "W -6.051 -9.089 47.683", "Si -6.692 -5.619 49.948", "Si -3.486 -4.483 47.685", "W -7.977 -7.943 49.948", "Si -8.617 -4.464 52.216", "Si -5.412 -3.338 49.948", "W -9.902 -6.788 52.216", "Si -7.337 -2.183 52.217", "Si -6.688 -10.224 45.409", "W -4.122 -0.999 45.418", "Si -8.614 -9.076 47.684", "Si -5.411 -7.941 45.413", "W -9.898 -11.399 47.684", "Si -2.842 -7.928 49.948", "Si -7.335 -6.792 47.686", "W -4.127 -10.253 49.948", "Si -4.767 -6.774 52.216", "Si -9.262 -5.647 49.948", "W -6.052 -9.098 52.216", "Si -3.488 -4.493 52.217", "Si -2.839 -3.295 45.416", "W -4.121 -5.622 45.424", "Si -4.764 -2.147 47.685", "Si -1.557 -1.011 45.415", "W -6.049 -4.470 47.683", "Si -6.692 -0.999 49.948", "Si -7.335 -11.413 47.683", "W -7.977 -3.323 49.948", "Si -4.767 -11.393 52.216", "Si -9.262 -10.267 49.948", "W -2.203 -2.168 52.216", "Si -3.488 -9.112 52.217", "Si -6.686 -0.984 45.417", "W -7.975 -3.305 45.429", "Si -4.765 -11.387 47.687", "Si -9.257 -10.250 45.416", "W -2.201 -2.160 47.684", "Si -6.692 -10.238 49.948", "Si -3.486 -9.102 47.688", "W -4.127 -1.014 49.948", "Si -8.617 -9.083 52.216", "Si -5.412 -7.957 49.948", "W -9.902 -11.408 52.216", "Si -7.337 -6.802 52.217", "Si -6.686 -5.605 45.410", "W -7.975 -7.923 45.418", "Si -8.614 -4.458 47.687", "Si -5.408 -3.318 45.413", "W -9.899 -6.780 47.686", "Si -2.842 -3.309 49.948", "Si -7.334 -2.172 47.688", "W -4.127 -5.633 49.948", "Si -4.767 -2.154 52.216", "Si -1.563 -1.028 49.948", "W -6.052 -4.478 52.216", "Si -7.337 -11.422 52.217"]}, "notes_on_the_results": {"warnings": ["At the interface r²SCAN puts La 1.10 eV lower in place of Si, so the main values aren't those of its lowest site."]}, "run_times": ["r²SCAN relaxation in our DFT code, 23 runs (250 to 251 atoms): 264 to 1,267 s each on 16 vCPUs (AMD EPYC).", "search of the dopant's sites with the learned potential PET-MAD (250 atoms): 2,112 s on 16 vCPUs (AMD EPYC).", "r²SCAN single point in our DFT code, 11 runs (2 to 250 atoms): 3 to 878 s each on 16 vCPUs (AMD EPYC).", "r²SCAN single point in our DFT code, 9 runs (250 to 500 atoms): 261 to 574 s each on 32 vCPUs (AMD EPYC).", "HSE06 single point in our DFT code, 7 runs (250 atoms): 131 to 527 s each on 32 vCPUs (AMD EPYC).", "HSE06 single point in our DFT code, 2 runs (2 to 250 atoms): 7 to 229 s each on 16 vCPUs (AMD EPYC).", "HSE06 single point in our DFT code (3 atoms): 34 s on 16 vCPUs (AMD EPYC).", "r²SCAN relaxation in our DFT code, 3 runs (500 atoms): 654 to 962 s each on 32 vCPUs (AMD EPYC).", "r²SCAN band edges of a bulk crystal in our DFT code, 2 runs (2 atoms): 5 s each on 16 vCPUs (AMD EPYC).", "HSE06 band edges of a bulk crystal in our DFT code (2 atoms): 7 s on 16 vCPUs (AMD EPYC)."]}